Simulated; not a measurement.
{"formula": "Ba7InSb2O2", "space_group": "I4/mmm", "property": "altermagnetism and spin splitting", "method": {"name": "r²SCAN+rVV10", "program": "dft", "known_error": "Its classing of a given order agreed with a second analysis for all 137 antiferromagnets in our tests, so it is as sure as the calculated order and structure."}, "notes": ["These values belong to the calculated collinear order, which may well not be the real one, and another order would have others.", "In the calculated order, spins are opposed in half of the In–In pairs at 5.32 Å and in half at 7.52 Å. The real crystal's pattern can be another.", "The values leave out spin–orbit coupling.", "The remaining notes are on the crystal's structure and ground state.", "r²SCAN+rVV10 can give a metal moments that are too large, or that the real one lacks, and can choose the wrong order."], "caution": "The crystal's structure or ground state is in some doubt; see the notes after the results.", "structure": {"cell": {"a": 5.32, "c": 29.461}, "sites": [["Ba", "2a", 0, 0, 0], ["Ba", "4e", 0, 0, 0.2008], ["Ba", "8g", 0, 0.5, 0.0974], ["In", "2b", 0, 0, 0.5], ["Sb", "4e", 0, 0, 0.3194], ["O", "4e", 0, 0, 0.0978]], "relaxed_in": "r²SCAN+rVV10", "starting_structure": "a calculated one from the Alexandria database"}, "values": {"is_altermagnet": false, "largest_spin_moment_within_a_sphere_μB": 0.27}, "ground_state": {"method": "r²SCAN+rVV10", "program": "dft", "energy_above_hull_meV_per_atom": 15, "magnetic_order": "antiferromagnetic"}, "notes_on_the_results": {"notes": ["It isn't an altermagnet, since a translation takes one spin's atoms to the other's, which makes the two spins' bands the same at every k-point. None of the orders that were searched is one.", "The remaining notes are on the crystal's structure and ground state.", "In its magnetic order, a distortion strains the crystal by up to 0.4% and shifts atoms by up to 0.04 Å, which is averaged out in the structure that is given.", "The ground state's bands, in r²SCAN+rVV10, touch or overlap only slightly, and that functional can close a real gap."]}}